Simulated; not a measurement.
{"series": "The ions of HfClₙ(NEtMe), in the gas", "what_changes": "the number of Cl ligands, n", "about": "These values are gathered from the members' own records, and the series may have further members that aren't given here. A pair of members is compared in the methods that have both. The methods disagree on it if two put it in opposite orders, each by more than any stated margin, and it's otherwise too close to tell if one is within that margin. Signs are counted likewise. A percentage is null where the mean size is within the margin. Agreement between methods doesn't show that they're right.", "quantities": [{"quantity": "the vertical ionisation energy, in eV", "methods_and_checks": ["Single points in PySCF, in a triple-zeta basis with diffuse functions (quadruple zeta for CCSD(T)), on ωB97X-D3(BJ) structures, with a shared spin–orbit shift and, unless the value is vertical, zero-point energy. A member may never have been made. The check that follows covers only the members that are marked as within it. On 24 measured vertical ionisation energies of transition metals' compounds (d⁰ and d¹⁰ halides and oxides, metallocenes and two carbonyls), ωB97M-V is off by a mean of 0.22 eV (2.3%), which passes the limit of 5% that was set beforehand, as do its trends."], "members": [{"member": "Hf(NEtMe)", "note": "In the reference determinant of CCSD(T), Hf(NEtMe)⁺ at the neutral's structure is a mixture of spins (⟨S²⟩ is 0.48, against 0.00 for a pure singlet), which makes CCSD(T) and B2GP-PLYP-D3(BJ) less sure.", "ωB97M-V": 5.97, "PBE0-D3(BJ)": 5.94, "r²SCAN-D4": 5.91, "B2GP-PLYP-D3(BJ)": 5.92, "CCSD(T)": 5.96}, {"member": "HfCl2(NEtMe)", "ωB97M-V": 6.94, "PBE0-D3(BJ)": 6.95, "r²SCAN-D4": 7.01, "B2GP-PLYP-D3(BJ)": 6.88, "CCSD(T)": 6.91}, {"member": "HfCl3(NEtMe)", "ωB97M-V": 9.04, "PBE0-D3(BJ)": 8.87, "r²SCAN-D4": 8.74, "B2GP-PLYP-D3(BJ)": 9.08}], "agreement": {"margin": 0.05, "all methods": {"on_each_member's_sign": {"agree": 3, "disagree": 0}, "on_each_pair's_order": {"agree": 3, "disagree": 0}}, "PBE0-D3(BJ) against ωB97M-V": {"on_each_member's_sign": {"agree": 3, "disagree": 0}, "on_each_pair's_order": {"agree": 3, "disagree": 0}, "mean_difference": -0.0633, "mean_absolute_difference_as_percent_of_the_mean_size": 1.0, "mean_absolute_difference_in_changes_between_members_as_percent_of_their_mean_size": 5.9}, "r²SCAN-D4 against ωB97M-V": {"on_each_member's_sign": {"agree": 3, "disagree": 0}, "on_each_pair's_order": {"agree": 3, "disagree": 0}, "mean_difference": -0.0967, "mean_absolute_difference_as_percent_of_the_mean_size": 2.0, "mean_absolute_difference_in_changes_between_members_as_percent_of_their_mean_size": 12.1}, "B2GP-PLYP-D3(BJ) against ωB97M-V": {"on_each_member's_sign": {"agree": 3, "disagree": 0}, "on_each_pair's_order": {"agree": 3, "disagree": 0}, "mean_difference": -0.0233, "mean_absolute_difference_as_percent_of_the_mean_size": 0.7, "mean_absolute_difference_in_changes_between_members_as_percent_of_their_mean_size": 3.3}, "CCSD(T) against ωB97M-V": {"on_each_member's_sign": {"agree": 2, "disagree": 0}, "on_each_pair's_order": {"agree": 1, "disagree": 0}, "mean_difference": -0.02, "mean_absolute_difference_as_percent_of_the_mean_size": 0.3, "mean_absolute_difference_in_changes_between_members_as_percent_of_their_mean_size": 2.1}}}, {"quantity": "the adiabatic ionisation energy, in eV", "methods_and_checks": ["Single points in PySCF, in a triple-zeta basis with diffuse functions (quadruple zeta for CCSD(T)), on ωB97X-D3(BJ) structures, with a shared spin–orbit shift and, unless the value is vertical, zero-point energy. A member may never have been made. Each ion has the lowest form that any start reached. Other isomers weren't searched for, and may lie lower. The check that follows covers only the members that are marked as within it. On 23 measured adiabatic ionisation energies of transition metals' compounds (small oxides, carbonyls, Cp compounds and three monofluorides), ωB97M-V is off by a mean of 0.22 eV (2.9%), which passes the limit of 5% that was set beforehand, as do its trends."], "members": [{"member": "Hf(NEtMe)", "note": "In the reference determinant of CCSD(T), Hf(NEtMe)⁺ is a mixture of spins (⟨S²⟩ is 0.47, against 0.00 for a pure singlet), which makes CCSD(T) less sure.", "ωB97M-V": 5.82, "PBE0-D3(BJ)": 5.81, "r²SCAN-D4": 5.79, "B2GP-PLYP-D3(BJ)": 5.74, "CCSD(T)": 5.89}, {"member": "HfCl2(NEtMe)", "note": "HfCl2(NEtMe)⁺ has 2 new Hf–C contacts at a bonding distance (2.43, 2.62 Å) and 1 new Hf–H contact at a bonding distance (2.36 Å). So this value isn't comparable with an intact ion's.", "ωB97M-V": 6.41, "PBE0-D3(BJ)": 6.39, "r²SCAN-D4": 6.42, "B2GP-PLYP-D3(BJ)": 6.37, "CCSD(T)": 6.46}, {"member": "HfCl3(NEtMe)", "ωB97M-V": 8.44, "PBE0-D3(BJ)": 8.31, "r²SCAN-D4": 8.24, "B2GP-PLYP-D3(BJ)": 8.49}], "agreement": {"margin": 0.05, "all methods": {"on_each_member's_sign": {"agree": 3, "disagree": 0}, "on_each_pair's_order": {"agree": 3, "disagree": 0}}, "PBE0-D3(BJ) against ωB97M-V": {"on_each_member's_sign": {"agree": 3, "disagree": 0}, "on_each_pair's_order": {"agree": 3, "disagree": 0}, "mean_difference": -0.0533, "mean_absolute_difference_as_percent_of_the_mean_size": 0.8, "mean_absolute_difference_in_changes_between_members_as_percent_of_their_mean_size": 4.6}, "r²SCAN-D4 against ωB97M-V": {"on_each_member's_sign": {"agree": 3, "disagree": 0}, "on_each_pair's_order": {"agree": 3, "disagree": 0}, "mean_difference": -0.0733, "mean_absolute_difference_as_percent_of_the_mean_size": 1.2, "mean_absolute_difference_in_changes_between_members_as_percent_of_their_mean_size": 8.0}, "B2GP-PLYP-D3(BJ) against ωB97M-V": {"on_each_member's_sign": {"agree": 3, "disagree": 0}, "on_each_pair's_order": {"agree": 3, "disagree": 0}, "mean_difference": -0.0233, "mean_absolute_difference_as_percent_of_the_mean_size": 0.8, "mean_absolute_difference_in_changes_between_members_as_percent_of_their_mean_size": 5.0}, "CCSD(T) against ωB97M-V": {"on_each_member's_sign": {"agree": 2, "disagree": 0}, "on_each_pair's_order": {"agree": 1, "disagree": 0}, "mean_difference": 0.06, "mean_absolute_difference_as_percent_of_the_mean_size": 1.0, "mean_absolute_difference_in_changes_between_members_as_percent_of_their_mean_size": 3.4}}}, {"quantity": "the adiabatic electron affinity, in eV", "methods_and_checks": ["Single points in PySCF, in a triple-zeta basis with diffuse functions (quadruple zeta for CCSD(T)), on ωB97X-D3(BJ) structures, with a shared spin–orbit shift and, unless the value is vertical, zero-point energy. A member may never have been made. Each ion has the lowest form that any start reached. Other isomers weren't searched for, and may lie lower. The check that follows covers only the members that are marked as within it. On 36 measured adiabatic electron affinities of transition metals' compounds (mostly oxides and carbonyls, with only two halides), ωB97M-V is off by a mean of 0.20 eV (9.8%), which passes the limit of 12% that was set beforehand, as do its trends."], "members": [{"member": "Hf(NEtMe)", "note": "The lowest form found of Hf(NEtMe)⁻ doesn't hold its electron in ωB97M-V."}, {"member": "HfCl2(NEtMe)", "ωB97M-V": 0.84, "PBE0-D3(BJ)": 0.71, "r²SCAN-D4": 0.63, "B2GP-PLYP-D3(BJ)": 0.84, "CCSD(T)": 0.98}, {"member": "HfCl3(NEtMe)", "ωB97M-V": 0.6, "PBE0-D3(BJ)": 0.59, "r²SCAN-D4": 0.61, "B2GP-PLYP-D3(BJ)": 0.49}], "agreement": {"margin": 0.05, "all methods": {"on_each_member's_sign": {"agree": 2, "disagree": 0}, "on_each_pair's_order": {"agree": 0, "disagree": 0, "too_close_to_tell": 1}}, "PBE0-D3(BJ) against ωB97M-V": {"on_each_member's_sign": {"agree": 2, "disagree": 0}, "on_each_pair's_order": {"agree": 1, "disagree": 0}, "mean_difference": -0.07, "mean_absolute_difference_as_percent_of_the_mean_size": 9.7, "mean_absolute_difference_in_changes_between_members_as_percent_of_their_mean_size": 50.0}, "r²SCAN-D4 against ωB97M-V": {"on_each_member's_sign": {"agree": 2, "disagree": 0}, "on_each_pair's_order": {"agree": 0, "disagree": 0, "too_close_to_tell": 1}, "mean_difference": -0.1, "mean_absolute_difference_as_percent_of_the_mean_size": 15.3, "mean_absolute_difference_in_changes_between_members_as_percent_of_their_mean_size": 91.7}, "B2GP-PLYP-D3(BJ) against ωB97M-V": {"on_each_member's_sign": {"agree": 2, "disagree": 0}, "on_each_pair's_order": {"agree": 1, "disagree": 0}, "mean_difference": -0.055, "mean_absolute_difference_as_percent_of_the_mean_size": 7.6, "mean_absolute_difference_in_changes_between_members_as_percent_of_their_mean_size": 45.8}}}, {"quantity": "the peak of the total cross section for ionisation by electrons, in Å²", "methods_and_checks": ["The binary-encounter-Bethe (BEB) model, on PySCF's Hartree–Fock orbitals with its threshold moved to DFT's ionisation energy, or on G₀W₀'s levels from ωB97X-D3(BJ). Both have core potentials beyond Ne. On 1 measured peak cross section of a transition metal's compound, BEB on Hartree–Fock's levels is off by 0.30 Å² (2.0%), but that is too few to judge."], "members": [{"member": "Hf(NEtMe)", "BEB on Hartree–Fock's levels": 16.9, "BEB on G₀W₀'s levels": 18.8}, {"member": "HfCl2(NEtMe)", "BEB on Hartree–Fock's levels": 20.3, "BEB on G₀W₀'s levels": 22.9}, {"member": "HfCl3(NEtMe)", "BEB on Hartree–Fock's levels": 22.2, "BEB on G₀W₀'s levels": 25.2}], "agreement": {"BEB on G₀W₀'s levels against BEB on Hartree–Fock's levels": {"on_each_member's_sign": {"agree": 3, "disagree": 0}, "on_each_pair's_order": {"agree": 3, "disagree": 0}, "mean_difference": 2.5, "mean_absolute_difference_as_percent_of_the_mean_size": 12.6, "mean_absolute_difference_in_changes_between_members_as_percent_of_their_mean_size": 20.8}}}, {"quantity": "the mean static electronic polarisability, in Å³", "methods_and_checks": ["ωB97M-V without its VV10 term, in PySCF, with all electrons in x2c-TZVPPall and diffuse functions. The polarisability is the electronic part alone, from the dipole in small static fields. The check that follows covers only the members that are marked as within it. On 16 measured polarisabilities (of hydrides, halides, three metallocenes and OsO4), ωB97M-V is off by a mean of 0.31 Å³ (3.6%), which passes the limit of 6% that was set beforehand, as do its trends."], "members": [{"member": "Hf(NEtMe)", "ωB97M-V": 20.6}, {"member": "HfCl2(NEtMe)", "ωB97M-V": 18.0}, {"member": "HfCl3(NEtMe)", "ωB97M-V": 18.9}]}]}